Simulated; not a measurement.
{"formula": "FeV4O12", "space_group": "P1", "property": "Bader charges", "method": {"name": "r²SCAN+U (U = 2.5 eV on Fe and 1 eV on V), with Bader's analysis of the density", "program": "our DFT code", "known_error": "In our tests on over 100 crystals, our DFT code's and VASP's mean charges of an element differed by 0.01 e in the median, and by about 0.3 e at most, in perchlorates, where our DFT code's match a calculation with all the electrons."}, "notes": ["Sites are numbered by element in the order of the structure's list, and are given only where an element's atoms differ by 0.05 e or more.", "A Bader charge is not an oxidation state: in a salt it's usually smaller, and in an alloy it also counts how the atoms share the space.", "Our own script averages the atoms' charges, and gives any maximum of the density on a bond between two like atoms of a non-metal or metalloid to those atoms.", "The remaining notes are on the crystal's structure and ground state.", "In our tests on oxides, the gap in r²SCAN with a U missed measured ones by 0.5 eV on average, and was about as often too wide as too narrow.", "r²SCAN+U can choose the wrong magnetic order, or give one to a crystal that really has none."], "values": {"mean_charges_e": {"Fe": 2.03, "V": 2.32, "O": -0.94}, "charges_of_unlike_sites_e": {"O1": -0.94, "O2": -1.01, "O3": -1.04, "O4": -1.02, "O5": -0.64, "O6": -0.94, "O7": -0.7, "O8": -0.96, "O9": -1.03, "O10": -1.03, "O11": -0.97, "O12": -1.01}, "mean_basin_volumes_Å3": {"Fe": 7.6, "V": 7.4, "O": 16.1}}, "structure": {"cell": {"a": 5.927, "b": 6.534, "c": 6.575, "alpha": 78.11, "beta": 75.57, "gamma": 76.08}, "sites": [["Fe", "1a", 0, 0, 0], ["V", "1a", 0.053, 0.8396, 0.5366], ["V", "1a", 0.5251, 0.226, 0.3172], ["V", "1a", 0.5278, 0.7232, 0.7177], ["V", "1a", 0.9995, 0.4389, 0.1576], ["O", "1a", 0.0562, 0.2962, 0.9624], ["O", "1a", 0.0801, 0.9626, 0.286], ["O", "1a", 0.2315, 0.367, 0.2997], ["O", "1a", 0.3305, 0.6784, 0.5772], ["O", "1a", 0.372, 0.908, 0.8955], ["O", "1a", 0.5096, 0.0461, 0.5347], ["O", "1a", 0.5302, 0.5323, 0.9159], ["O", "1a", 0.6615, 0.0939, 0.1144], ["O", "1a", 0.7244, 0.3897, 0.3214], ["O", "1a", 0.8369, 0.684, 0.5868], ["O", "1a", 0.9739, 0.0185, 0.7018], ["O", "1a", 0.9747, 0.6964, 0.0521]], "relaxed_in": "r²SCAN+U (U = 2.5 eV on Fe and 1 eV on V)", "starting_structure": "a calculated one from the Alexandria database"}, "ground_state": {"method": "r²SCAN+U", "program": "our DFT code", "energy_above_hull_meV_per_atom": 107, "magnetic_order": "antiferromagnetic", "kind_of_order_is_decided_in_this_method": false}, "notes_on_the_results": {"notes": ["The basins leave out 3% of the cell, where the density is under 0.001 electrons per bohr³.", "The remaining notes are on the crystal's structure and ground state.", "The crystal's relaxation began in space group C2 with 17 atoms in the primitive cell, and didn't keep that symmetry."]}, "run_times": {"this_property": ["Our DFT code, r²SCAN+U single point with Bader charges (34 atoms, 192 k-points, spin-polarised): 11 min on 16 vCPUs (AMD EPYC)."]}}